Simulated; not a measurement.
{"material": "amorphous Si₂N₂O", "defect": "Fe in place of Si", "method": "These results are calculated by density functional theory, in the hybrid HSE06 unless a key names another functional. The film is modelled by 6 periodic cells, with no surface, which were chosen from 32 for a low energy, a wide gap and few dangling bonds. First the learned potential PET-MAD-S 1.6 quenched 1 from the melt at about 60 K/ps, with springs to keep hot anions from pairing; learned NEP potentials quenched 5 from the melt at about 4 K/ps and a chosen density, with springs against gas molecules, and the learned PET-MAD-S 1.6 annealed those. r²SCAN then aged each by keeping whichever of over 100 local disturbances lowered it, and r²SCAN+rVV10 relaxed it to zero stress. Plain r²SCAN then relaxed its atoms once more. Each site is a random Si atom of a cell. The film only relaxes about the defect, and isn't melted or annealed with it, so an impurity that was there during growth may be bonded otherwise. Our plane-wave PAW DFT code relaxed each charge at fixed volume and spin, first in r²SCAN (500 eV) from distorted starts and from the neighbouring charges' structures, and then in HSE06 (450 eV) from the best of those, at the k-point (¼, ¼, ¼), with Γ too for the band edges. Spin–orbit coupling and zero-point motion are left out. Charged cells have Kumagai and Oba's correction, and vertical levels that of Gake et al., both in our own code, with the film's dielectric constants from perturbation theory in r²SCAN, at Γ in one to three of its cells.", "known_error": "In our tests, mostly on vacancies, H and main-group guests in oxides and nitrides, a site's thermodynamic level in HSE06 moved by 0.05 eV in VASP at the same structures (root mean square), by 0.2 in a cell four times as large, and by 0.2 with 60% more starts, which moved a mean of six sites by 0.1. Most hardly moved, and a few by 1 eV or more. Those starts moved HSE06's vertical levels by 0.4 eV, and formation energies in both HSE06 and r²SCAN by 0.2, apart from two sites in Si₃N₄. Where we compared them, HSE06's gaps of such cells lay from about 1.5 eV under measured ones (SiO₂ and AlN) to about 1 over (Nb₂O₅), so whether a level near an edge is in a real film's gap isn't settled.", "check_against_measurements": "We found no measured level of an identified defect in an amorphous nitride. In HSE06, eleven vertical levels in amorphous oxides were 0.9 eV from measured absorption, photoemission and detrapping energies (root mean square), which misses our bar of 0.6, though an absorption also has the attraction that these leave out. The error in a change was 1.2 eV, against 2.1 for predicting none. HSE06's thermodynamic levels in two silicate glasses failed against redox potentials in melts: under 80% of pairs were in order, and changes were worse than predicting none. A melt compensates each charge and these cells don't, and the errors follow the defect's charge, by about 1 eV for each unit.", "definitions": "A level is the Fermi level at which two relaxed charges are equal in energy, whatever barrier lies between them. A vertical level keeps the atoms of its first charge, and has no attraction between electron and hole. Each method's edges are its own highest filled and lowest empty levels of the same cell with nothing added. They can be tail states, and they and the film's own traps can lie on the miscoordinated atoms that a fast quench leaves. U is the level at which a charge gains an electron less that at which it loses one. It is given only at sites where every carrier is on or beside the defect, and the spin on the Fe changes in both steps with no bond between anions made or broken, so its mean needn't be the difference of the mean levels. A carrier counts as spread if under about half of it lies in a sphere of 15 atoms' volume. So small a cell can't hold a shallow, hydrogen-like state. A state with no unpaired electron is spin-restricted. Each method has its own state of each charge, which is the lowest that it found, except that one with a spread carrier has to be 0.7 eV lower to count, and one with a carrier trapped elsewhere 0.5 eV. Charges that weren't tried can be lower, as the film itself can trap further carriers. A bond is any contact within 0.45 Å of the covalent radii's sum that no third atom bridges at over 80°. Formation energies have the Fermi level at the method's own valence edge, and exchange atoms with bcc Fe and Si. They leave out what the glass itself gained, where undoing the defect shows a gain. If the Fe held all the change, its formal valence would be the charge plus 4. An atom's spin or share is that in its Voronoi cell.", "charges_tried": ["+1", "0", "−1", "−2"], "charges_left_out_as_too_large_for_the_cell": ["−3"], "site": "6 of 6", "place_angstrom": [10.47, 7.86, 10.28], "bonds_of_the_Si_that_was_there_in_r2scan": "O at 1.63, O at 1.65, N at 1.71, N at 1.71 Å", "the_host_cells_atoms_by_number_of_bonds_in_r2scan": {"N": {"3": 44}, "O": {"2": 20, "3": 2}, "Si": {"4": 42, "5": 2}}, "structure_before_relaxing_made_from_the_r2scan_host": {"lattice_angstrom": [[10.602, 0.083, -0.054], [0.084, 11.062, -0.032], [-0.054, -0.032, 10.816]], "positions_angstrom": {"N1": [1.18, 4.73, 6.43], "N2": [1.58, 5.72, 3.87], "N3": [7.95, 3.45, 2.6], "N4": [6.39, 2.63, 0.89], "N5": [0.71, 10.54, 4.69], "N6": [7.68, 6.04, 6.36], "N7": [5.09, 1.87, 3.32], "N8": [0.5, 0.35, 10.41], "N9": [1.75, 10.67, 7.6], "N10": [3.73, 3.99, 5.15], "N11": [10.57, 3.55, 3.62], "N12": [10.17, 7.51, 6.52], "N13": [0.47, 1.92, 6.33], "N14": [1.13, 6.64, 10.46], "N15": [5.77, 1.3, 9.47], "N16": [9.42, 2.08, 1.14], "N17": [5.32, 9.5, 9.59], "N18": [10.58, 5.58, 1.64], "N19": [3.13, 9.51, 5.32], "N20": [6.38, 7.42, 2.72], "N21": [7.07, 0.59, 7.64], "N22": [2.62, 10.17, 10.61], "N23": [6.09, 7.38, 8.45], "N24": [8.04, 8.15, 4.47], "N25": [5.72, 9.97, 3.44], "N26": [0.22, 8.9, 9.09], "N27": [7.38, 8.5, 0.16], "N28": [8.34, 10.9, 10.56], "N29": [8.08, 9.09, 7.98], "N30": [3.73, 8.57, 7.42], "N31": [8.54, 4.3, 10.58], "N32": [3.04, 10.73, 2.77], "N33": [9.77, 10.49, 6.89], "N34": [2.86, 6.34, 1.61], "N35": [1.71, 4.02, 0.22], "N36": [4.87, 0.29, 1.04], "N37": [4.46, 8.61, 1.33], "N38": [9.27, 6.07, 4.09], "N39": [8.59, 10.11, 2.65], "N40": [3.58, 7.42, 9.87], "N41": [3.68, 2.65, 10.72], "N42": [8.71, 1.93, 9.42], "N43": [9.44, 1.37, 3.97], "N44": [8.12, 6.32, 1.61], "O45": [0.46, 10.69, 2.09], "O46": [4.87, 2.58, 7.28], "O47": [5.35, 7.4, 5.78], "O48": [2.03, 2.79, 8.4], "O49": [5.41, 4.29, 3.02], "O50": [7.57, 10.56, 5.29], "O51": [3.0, 5.02, 9.05], "O52": [4.33, 0.14, 7.2], "O53": [5.16, 5.25, 7.16], "O54": [7.67, 3.92, 7.96], "O55": [6.46, 3.69, 5.6], "O56": [5.51, 6.3, 0.45], "O57": [1.63, 7.01, 8.02], "O58": [2.65, 6.65, 5.86], "O59": [9.03, 3.58, 5.77], "O60": [1.61, 8.43, 3.27], "O61": [1.81, 1.58, 1.53], "O62": [2.93, 3.52, 2.62], "O63": [3.9, 7.56, 3.81], "O64": [10.26, 3.92, 8.35], "O65": [10.0, 8.79, 0.72], "O66": [9.3, 6.73, 10.06], "Si67": [0.99, 6.46, 6.71], "Si68": [0.83, 3.27, 7.41], "Si69": [1.46, 5.56, 0.87], "Si70": [4.6, 0.22, 2.77], "Si71": [0.49, 0.11, 6.39], "Si72": [4.19, 3.35, 3.59], "Si73": [10.58, 5.25, 3.33], "Si74": [7.97, 6.9, 3.22], "Si75": [5.02, 3.87, 6.34], "Si76": [5.09, 8.48, 2.91], "Si77": [1.33, 10.3, 9.33], "Si78": [4.08, 7.1, 0.64], "Si79": [2.56, 2.9, 1.18], "Si80": [10.09, 2.6, 5.0], "Si81": [8.82, 3.58, 9.04], "Si82": [7.42, 0.81, 9.34], "Si83": [8.55, 9.61, 0.88], "Si84": [2.66, 3.58, 9.68], "Si85": [7.76, 4.31, 6.38], "Si86": [2.15, 9.88, 3.95], "Si87": [4.6, 8.18, 8.77], "Si88": [8.03, 3.11, 0.84], "Si89": [3.24, 10.12, 6.94], "Si90": [9.8, 8.94, 7.67], "Si91": [5.43, 1.14, 7.81], "Si92": [4.38, 9.95, 0.17], "Si93": [2.38, 5.04, 5.22], "Si94": [8.05, 10.49, 6.83], "Si95": [1.72, 11.09, 1.07], "Si96": [9.41, 2.57, 2.75], "Si97": [3.81, 7.97, 5.78], "Si98": [6.9, 8.67, 9.28], "Si99": [6.31, 2.99, 2.57], "Si100": [2.34, 6.48, 9.31], "Si101": [8.84, 7.02, 5.48], "Si102": [10.1, 10.91, 3.35], "Si103": [6.14, 6.57, 6.96], "Si104": [2.43, 7.05, 3.11], "Si105": [5.16, 1.74, 0.12], "Si106": [7.42, 9.69, 3.92], "Si107": [9.22, 5.72, 0.52], "Si108": [6.75, 7.16, 1.07], "Si109": [9.57, 1.02, 10.62], "Fe110": [10.47, 7.86, 10.28]}}, "gap_in_hse06_ev": 4.62, "gap_in_r2scan_ev": 3.67, "levels": [{"charges": "+1/0", "above_valence_edge_in_hse06_ev": 0.99, "below_conduction_edge_in_hse06_ev": 3.63, "above_valence_edge_in_r2scan_ev": 0.42, "notes_on_hse06": ["Here a carrier lies mainly on the film's atoms beyond the defect's first neighbours at charge +1, in a trap that the film has anyway or that the defect made."]}, {"charges": "0/−1", "above_valence_edge_in_hse06_ev": 1.07, "below_conduction_edge_in_hse06_ev": 3.55, "above_valence_edge_in_r2scan_ev": 1.02}, {"charges": "−1/−2", "above_valence_edge_in_hse06_ev": 3.6, "below_conduction_edge_in_hse06_ev": 1.02, "above_valence_edge_in_r2scan_ev": 2.41}], "vertical_levels": [{"from_charge": "0", "to_charge": "−1", "above_valence_edge_in_hse06_ev": 2.07, "below_conduction_edge_in_hse06_ev": 2.55}, {"from_charge": "−1", "to_charge": "0", "above_valence_edge_in_hse06_ev": 0.27, "below_conduction_edge_in_hse06_ev": 4.35}, {"from_charge": "−1", "to_charge": "−2", "above_valence_edge_in_hse06_ev": 4.55, "below_conduction_edge_in_hse06_ev": 0.07}, {"from_charge": "−2", "to_charge": "−1", "above_valence_edge_in_hse06_ev": 2.69, "below_conduction_edge_in_hse06_ev": 1.93}], "u_by_charge_in_hse06_ev": {"−1": 2.53}, "states_in_hse06": [{"charge": "+1", "unpaired_electrons": 3, "carriers": "some trapped elsewhere in the film", "lowest_of_the_charges_tried_at_fermi_levels": "below 0.99 eV", "formation_energy_in_r2scan_ev": 4.48, "correction_included_in_hse06_ev": 0.33, "bonds_of_the_added_Fe": "O at 1.75, O at 1.76, N at 1.81, N at 1.83 Å", "atoms_with_most_spin": [{"atom": "Fe110", "spin": 3.38}, {"atom": "N32", "spin": -0.79, "from_the_added_atom_angstrom": 5.9, "bonds": "Si at 1.71, Si at 1.72 Å"}, {"atom": "N26", "spin": 0.17, "from_the_added_atom_angstrom": 1.8, "bonds": "Si at 1.71, Si at 1.73, Fe at 1.83 Å"}, {"atom": "O66", "spin": 0.12, "from_the_added_atom_angstrom": 1.8, "bonds": "Si at 1.63, Fe at 1.76 Å"}], "other_minima": [{"uncorrected_energy_over_this_in_hse06_ev": 0.0, "unpaired_electrons": 5}, {"uncorrected_energy_over_this_in_hse06_ev": 0.3, "unpaired_electrons": 3}, {"uncorrected_energy_over_this_in_hse06_ev": 1.12, "unpaired_electrons": 5, "carriers": "on or beside the defect"}], "unpaired_electrons_tried_in_either_method": [1, 3, 5], "starts": {"HSE06": 6, "r²SCAN": 16}, "largest_force_ev_per_angstrom": 0.014, "relaxed_positions_of_atoms_that_moved_over_0.15_angstrom": {"N7": [5.23, 1.91, 3.36], "N8": [0.4, 0.4, 10.25], "N14": [1.1, 6.39, 10.33], "N32": [3.27, 10.88, 3.3], "O61": [2.01, 1.38, 1.56], "O65": [9.93, 8.98, 0.67], "Si70": [4.78, 0.28, 2.86], "Si95": [1.49, 11.15, 0.8]}}, {"charge": "0", "unpaired_electrons": 4, "carriers": "on or beside the defect", "lowest_of_the_charges_tried_at_fermi_levels": "above 0.99 eV and below 1.07 eV", "formation_energy_in_r2scan_ev": 4.9, "bonds_of_the_added_Fe": "O at 1.74, O at 1.77, N at 1.80, N at 1.82 Å", "atoms_with_most_spin": [{"atom": "Fe110", "spin": 3.35}, {"atom": "N26", "spin": 0.18, "from_the_added_atom_angstrom": 1.8, "bonds": "Si at 1.71, Si at 1.76, Fe at 1.82 Å"}, {"atom": "O66", "spin": 0.12, "from_the_added_atom_angstrom": 1.8, "bonds": "Si at 1.63, Fe at 1.77 Å"}, {"atom": "O65", "spin": 0.11, "from_the_added_atom_angstrom": 1.7, "bonds": "Si at 1.64, Fe at 1.74 Å"}], "unpaired_electrons_tried_in_either_method": [0, 2, 4], "starts": {"HSE06": 1, "r²SCAN": 19}, "largest_force_ev_per_angstrom": 0.017, "relaxed_positions_of_atoms_that_moved_over_0.15_angstrom": {"N14": [1.11, 6.44, 10.31], "N26": [0.35, 8.96, 9.04], "O65": [9.91, 8.94, 0.71]}}, {"charge": "−1", "unpaired_electrons": 5, "carriers": "on or beside the defect", "lowest_of_the_charges_tried_at_fermi_levels": "above 1.07 eV and below 3.60 eV", "formation_energy_in_r2scan_ev": 5.92, "correction_included_in_hse06_ev": 0.19, "bonds_of_the_added_Fe": "O at 1.82, O at 1.86, N at 1.88, N at 1.89 Å", "atoms_with_most_spin": [{"atom": "Fe110", "spin": 4.14}, {"atom": "O65", "spin": 0.19, "from_the_added_atom_angstrom": 1.8, "bonds": "Si at 1.60, Fe at 1.82 Å"}, {"atom": "O66", "spin": 0.19, "from_the_added_atom_angstrom": 1.9, "bonds": "Si at 1.61, Fe at 1.86 Å"}, {"atom": "N26", "spin": 0.17, "from_the_added_atom_angstrom": 1.9, "bonds": "Si at 1.67, Si at 1.72, Fe at 1.88 Å"}], "other_minima": [{"uncorrected_energy_over_this_in_hse06_ev": 0.1, "unpaired_electrons": 5}, {"uncorrected_energy_over_this_in_hse06_ev": 0.75, "unpaired_electrons": 3}], "unpaired_electrons_tried_in_either_method": [1, 3, 5], "starts": {"HSE06": 3, "r²SCAN": 18}, "largest_force_ev_per_angstrom": 0.017, "relaxed_positions_of_atoms_that_moved_over_0.15_angstrom": {"N14": [1.12, 6.37, 10.33], "N26": [0.31, 9.02, 8.97], "O65": [9.9, 8.88, 0.88], "O66": [9.15, 6.64, 10.02]}}, {"charge": "−2", "unpaired_electrons": 4, "carriers": "on or beside the defect", "lowest_of_the_charges_tried_at_fermi_levels": "above 3.60 eV", "formation_energy_in_r2scan_ev": 8.33, "correction_included_in_hse06_ev": 0.86, "bonds_of_the_added_Fe": "O at 1.87, N at 1.93, O at 1.95, N at 1.98 Å", "atoms_with_most_spin": [{"atom": "Fe110", "spin": 3.59}, {"atom": "O65", "spin": 0.11, "from_the_added_atom_angstrom": 1.9, "bonds": "Si at 1.57, Fe at 1.87 Å"}], "other_minima": [{"uncorrected_energy_over_this_in_hse06_ev": -0.36, "unpaired_electrons": 4, "carriers": "some trapped elsewhere in the film"}, {"uncorrected_energy_over_this_in_hse06_ev": 0.06, "unpaired_electrons": 4}], "unpaired_electrons_tried_in_either_method": [0, 2, 4], "starts": {"HSE06": 3, "r²SCAN": 17}, "largest_force_ev_per_angstrom": 0.049, "relaxed_positions_of_atoms_that_moved_over_0.15_angstrom": {"N9": [1.84, 10.82, 7.53], "N12": [10.02, 7.44, 6.66], "N14": [1.05, 6.23, 10.1], "N26": [0.44, 9.04, 8.92], "N34": [2.73, 6.41, 1.5], "O47": [5.47, 7.53, 5.77], "O51": [3.18, 4.91, 8.99], "O57": [1.81, 6.93, 7.8], "O58": [3.07, 6.54, 5.77], "O65": [9.88, 8.88, 0.89], "O66": [9.05, 6.58, 9.99], "Si67": [0.63, 6.27, 7.04], "Si69": [1.4, 5.51, 0.72], "Si100": [2.39, 6.35, 9.19]}}]}